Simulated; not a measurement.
{"material": "amorphous Ti₀.₆Hf₀.₄O₂ on GaSb", "family": "amorphous insulators on silicon, germanium and other cubic channels", "design": {"channel": "GaSb", "host": "Ti", "guest": "Hf", "share": 0.4, "nitrogen": 0}, "what": "one cell of amorphous Ti₀.₆Hf₀.₄O₂", "formula": "Hf14Ti21O70", "method": "Quenched from the melt with the learned potential PET-MAD, which also gave the vibrations, and relaxed with its cell in r²SCAN (our DFT code). The gap with vibrations is from one snapshot, so its difference from the gap at rest is noisy. A gap is at Γ. It passes over one filled level for every 20 anions, and up to as many empty ones that are spread over fewer than ten atoms. The optical permittivity is from r²SCAN in VASP.", "check_against_measurements": {"summary": "This method failed its check, against internal photoemission from one group on 12 channels and photoemission from seven groups on silicon. Between channels, a change in the insulator's conduction edge over the channel's valence edge was 0.68 eV off (root mean square), where 0.5 was allowed and predicting no change gives 0.70. A change of insulator was 0.69 eV off for electrons, against 0.64, and 0.87 for holes, against 0.92. Without silica, both were about twice as far off as predicting no change. Against internal photoemission, the conduction edges of insulators other than silica lay 0.5 eV too low on silicon, on average, and 0.5 eV too high on germanium. Barriers for holes were 0.7 eV too high on average, and Al₂O₃'s and HfO₂'s on silicon 0.9 to 2.3 eV too high. Nine of the alloy channels weren't compared, SiGe among them. The channel's gap, which the barrier for electrons subtracts, is unchecked, as are the density, the permittivity and the bonds.", "properties": {}}, "caveats": ["By our own rule, a cell is partly crystallised if its cations' strongest Bragg peak is over half a perfect crystal's. Glassy ones have 0.15 to 0.4 of it, and some lie between.", "The hybrid's gaps of these glasses can miss those of real films by about 2 eV either way. Silica's is 9.9 eV against a measured 8.9 (Afanas'ev and Stesmans, 2000)."], "quench_ps": 13.8, "partly_crystallised": false, "density_g_cm3": 5.536, "optical_permittivity_zz": 4.446, "gap_ev": {"r2scan": 3.626, "hse06": 4.853, "dielectric_dependent_pbe0": 5.373, "dielectric_dependent_pbe0_with_vibrations": 4.943}, "cations": {"Hf": {"anions_around": 6.143, "median_bond_angstrom": 2.095}, "Ti": {"anions_around": 5.381, "median_bond_angstrom": 1.919}}, "largest_force_left_ev_angstrom": 0.052, "structure_from_learned_potential": {"lattice_angstrom": [[11.258, 0.0, 0.0], [0.0, 11.258, 0.0], [0.0, 0.0, 11.258]], "sites_fractional": [["O", 0.6551, 0.9104, 0.7614], ["Hf", 0.1082, 0.5423, 0.5744], ["Ti", 0.2699, 0.0694, 0.3742], ["O", 0.0182, 0.4038, 0.4914], ["Hf", 0.5507, 0.5484, 0.1397], ["Hf", 0.0138, 0.4421, 0.8912], ["O", 0.9237, 0.9939, 0.5031], ["O", 0.9621, 0.8605, 0.9767], ["O", 0.479, 0.0501, 0.8494], ["O", 0.9313, 0.9825, 0.2688], ["O", 0.9643, 0.2591, 0.8823], ["O", 0.3914, 0.9666, 0.3288], ["O", 0.0608, 0.0255, 0.8046], ["Ti", 0.3827, 0.336, 0.489], ["O", 0.5848, 0.1782, 0.2848], ["Ti", 0.4209, 0.1279, 0.9754], ["Hf", 0.4613, 0.7745, 0.3217], ["Ti", 0.7193, 0.7602, 0.1074], ["Hf", 0.29, 0.3525, 0.7643], ["Hf", 0.8175, 0.153, 0.5299], ["O", 0.7478, 0.9103, 0.0442], ["O", 0.7191, 0.0546, 0.4252], ["O", 0.1618, 0.8886, 0.6145], ["O", 0.2448, 0.3804, 0.5817], ["O", 0.7682, 0.5675, 0.4949], ["Hf", 0.7982, 0.8791, 0.8599], ["Ti", 0.6183, 0.5265, 0.4402], ["O", 0.1904, 0.8879, 0.094], ["O", 0.2498, 0.1346, 0.9554], ["Ti", 0.5609, 0.3548, 0.945], ["O", 0.4291, 0.2807, 0.8691], ["O", 0.4282, 0.456, 0.0409], ["O", 0.106, 0.6008, 0.3926], ["O", 0.3792, 0.0383, 0.1002], ["O", 0.6662, 0.267, 0.8441], ["Ti", 0.2557, 0.8054, 0.5028], ["O", 0.0502, 0.0906, 0.0414], ["Ti", 0.8263, 0.6892, 0.5833], ["Ti", 0.6726, 0.2286, 0.1651], ["O", 0.2401, 0.6672, 0.6105], ["O", 0.8987, 0.5134, 0.2924], ["O", 0.8052, 0.773, 0.2427], ["O", 0.53, 0.026, 0.5895], ["Ti", 0.8182, 0.4551, 0.1513], ["Ti", 0.0983, 0.1538, 0.8853], ["O", 0.7087, 0.8234, 0.5417], ["O", 0.3005, 0.6777, 0.9716], ["O", 0.5167, 0.4181, 0.509], ["O", 0.0958, 0.5862, 0.9489], ["Ti", 0.271, 0.5151, 0.9995], ["O", 0.163, 0.9363, 0.4001], ["O", 0.5448, 0.6659, 0.4316], ["O", 0.3923, 0.1795, 0.4252], ["O", 0.7697, 0.3215, 0.4821], ["O", 0.9109, 0.7592, 0.4384], ["Ti", 0.0637, 0.8809, 0.7354], ["O", 0.7331, 0.5911, 0.1036], ["Hf", 0.5411, 0.1569, 0.7262], ["Ti", 0.2146, 0.0415, 0.0995], ["O", 0.7131, 0.6593, 0.7035], ["O", 0.33, 0.5226, 0.8015], ["O", 0.1828, 0.1121, 0.2485], ["Ti", 0.821, 0.1988, 0.8075], ["O", 0.0343, 0.7094, 0.1776], ["O", 0.933, 0.4288, 0.0554], ["O", 0.7819, 0.1305, 0.1111], ["O", 0.4205, 0.2625, 0.6501], ["O", 0.4079, 0.8384, 0.5132], ["O", 0.4591, 0.7761, 0.7338], ["O", 0.8526, 0.4872, 0.8298], ["Hf", 0.314, 0.6969, 0.7871], ["Ti", 0.7289, 0.5846, 0.8419], ["Ti", 0.029, 0.0388, 0.3942], ["O", 0.7515, 0.7212, 0.932], ["O", 0.1739, 0.2148, 0.7427], ["O", 0.157, 0.1403, 0.4858], ["O", 0.544, 0.2108, 0.0485], ["O", 0.5954, 0.5066, 0.8915], ["O", 0.7167, 0.1442, 0.6756], ["O", 0.2121, 0.5208, 0.1511], ["O", 0.3102, 0.4347, 0.3735], ["O", 0.5645, 0.7374, 0.1517], ["O", 0.6048, 0.8923, 0.3352], ["Ti", 0.5671, 0.8619, 0.6416], ["Hf", 0.1041, 0.755, 0.0148], ["Hf", 0.901, 0.0045, 0.0916], ["Ti", 0.2611, 0.5656, 0.2968], ["O", 0.4136, 0.6101, 0.2388], ["O", 0.621, 0.4823, 0.2872], ["O", 0.6638, 0.3848, 0.0832], ["O", 0.2832, 0.7322, 0.355], ["O", 0.9716, 0.6304, 0.6272], ["O", 0.0895, 0.4311, 0.7202], ["Hf", 0.0844, 0.2644, 0.5903], ["Hf", 0.538, 0.053, 0.3981], ["O", 0.9054, 0.8358, 0.7235], ["O", 0.9541, 0.2033, 0.4111], ["Hf", 0.7852, 0.8861, 0.3882], ["O", 0.9307, 0.2074, 0.6649], ["Ti", 0.9709, 0.663, 0.3125], ["Ti", 0.8875, 0.3608, 0.3872], ["O", 0.1594, 0.7902, 0.8322], ["O", 0.1956, 0.3769, 0.928], ["O", 0.8077, 0.315, 0.2456], ["O", 0.8296, 0.0615, 0.8804]]}, "structure_after_r2scan": {"lattice_angstrom": [[10.995, 0.476, 0.23], [0.476, 11.327, -0.095], [0.23, -0.095, 11.164]], "sites_fractional": [["O", 0.6, 0.9158, 0.7257], ["Hf", 0.1093, 0.5344, 0.5727], ["Ti", 0.2601, 0.0658, 0.3832], ["O", 0.0124, 0.3953, 0.4992], ["Hf", 0.5473, 0.5654, 0.1063], ["Hf", 0.0215, 0.4407, 0.9008], ["O", 0.9142, 0.9932, 0.4923], ["O", 0.99, 0.8601, 0.983], ["O", 0.5518, 0.0428, 0.89], ["O", 0.9319, 0.972, 0.257], ["O", 0.9807, 0.2558, 0.8745], ["O", 0.3872, 0.9476, 0.3391], ["O", 0.0685, 0.0227, 0.802], ["Ti", 0.3933, 0.3343, 0.4748], ["O", 0.5796, 0.2023, 0.2932], ["Ti", 0.4488, 0.1334, 0.989], ["Hf", 0.4563, 0.7755, 0.3061], ["Ti", 0.7156, 0.775, 0.108], ["Hf", 0.3093, 0.3356, 0.754], ["Hf", 0.8036, 0.1528, 0.5286], ["O", 0.7463, 0.9253, 0.0561], ["O", 0.7087, 0.0552, 0.4231], ["O", 0.0851, 0.8492, 0.6211], ["O", 0.2536, 0.3742, 0.5745], ["O", 0.7625, 0.5583, 0.4815], ["Hf", 0.7224, 0.9216, 0.8619], ["Ti", 0.6043, 0.5491, 0.4346], ["O", 0.2331, 0.8839, 0.0862], ["O", 0.2807, 0.1073, 0.9442], ["Ti", 0.5716, 0.3573, 0.9417], ["O", 0.4568, 0.2604, 0.856], ["O", 0.4342, 0.4438, 0.0368], ["O", 0.1084, 0.591, 0.3966], ["O", 0.3982, 0.0674, 0.1264], ["O", 0.7156, 0.3078, 0.8566], ["Ti", 0.2227, 0.8081, 0.5198], ["O", 0.0695, 0.0874, 0.0395], ["Ti", 0.8141, 0.6788, 0.5767], ["Ti", 0.6776, 0.2513, 0.1781], ["O", 0.2345, 0.6504, 0.6152], ["O", 0.9091, 0.5171, 0.2859], ["O", 0.8214, 0.7608, 0.2333], ["O", 0.5089, 0.0158, 0.552], ["Ti", 0.8176, 0.4701, 0.1553], ["Ti", 0.1205, 0.1405, 0.8821], ["O", 0.7051, 0.8148, 0.53], ["O", 0.3139, 0.6582, 0.9669], ["O", 0.5182, 0.4297, 0.4918], ["O", 0.1044, 0.5791, 0.9587], ["Ti", 0.2712, 0.4976, 0.9989], ["O", 0.1554, 0.935, 0.4139], ["O", 0.5256, 0.7018, 0.4562], ["O", 0.3758, 0.1777, 0.4069], ["O", 0.7608, 0.3256, 0.5045], ["O", 0.9155, 0.7526, 0.4353], ["Ti", 0.0307, 0.8695, 0.7706], ["O", 0.743, 0.605, 0.0745], ["Hf", 0.5345, 0.1041, 0.707], ["Ti", 0.2336, 0.037, 0.0989], ["O", 0.7131, 0.6498, 0.7046], ["O", 0.3406, 0.4998, 0.7933], ["O", 0.1706, 0.0956, 0.254], ["Ti", 0.8374, 0.1984, 0.8143], ["O", 0.0773, 0.7113, 0.1898], ["O", 0.9361, 0.4115, 0.0617], ["O", 0.7979, 0.1493, 0.1287], ["O", 0.4421, 0.2479, 0.6307], ["O", 0.3514, 0.8631, 0.5803], ["O", 0.4753, 0.7288, 0.7171], ["O", 0.8693, 0.5273, 0.8523], ["Hf", 0.32, 0.6727, 0.7759], ["Ti", 0.7246, 0.6074, 0.8588], ["Ti", 0.0175, 0.0402, 0.3795], ["O", 0.7013, 0.7608, 0.9275], ["O", 0.1969, 0.2013, 0.7378], ["O", 0.1414, 0.1405, 0.4901], ["O", 0.5622, 0.2272, 0.0501], ["O", 0.593, 0.5268, 0.9106], ["O", 0.7059, 0.1338, 0.689], ["O", 0.2168, 0.502, 0.1536], ["O", 0.3235, 0.4399, 0.364], ["O", 0.5538, 0.7518, 0.1368], ["O", 0.6141, 0.8887, 0.3115], ["Ti", 0.5308, 0.8306, 0.6082], ["Hf", 0.1362, 0.7511, 0.0198], ["Hf", 0.9085, 0.0072, 0.0775], ["Ti", 0.2593, 0.57, 0.2936], ["O", 0.4002, 0.6268, 0.214], ["O", 0.6182, 0.5441, 0.2757], ["O", 0.6634, 0.4025, 0.0898], ["O", 0.2894, 0.7272, 0.3794], ["O", 0.9632, 0.6283, 0.6292], ["O", 0.0914, 0.4217, 0.7228], ["Hf", 0.0809, 0.2638, 0.609], ["Hf", 0.5343, 0.0528, 0.3733], ["O", 0.8649, 0.8588, 0.7601], ["O", 0.9333, 0.2011, 0.3954], ["Hf", 0.7897, 0.8835, 0.3814], ["O", 0.9239, 0.1979, 0.6591], ["Ti", 0.976, 0.6617, 0.3039], ["Ti", 0.8758, 0.3675, 0.4029], ["O", 0.1664, 0.7777, 0.8317], ["O", 0.2093, 0.3612, 0.9269], ["O", 0.7849, 0.3464, 0.2651], ["O", 0.8279, 0.0654, 0.899]]}, "run_times": ["r²SCAN and HSE06 on the channel's crystal in our DFT code (8 atoms): 64 s on 16 vCPUs (AMD EPYC).", "melt, quench and vibrations of the glass with PET-MAD, 6 runs (105 atoms): 894 to 1,101 s each on 4 vCPUs (Intel Xeon).", "r²SCAN relaxation of the glass in our DFT code, 6 runs (105 atoms): 194 to 494 s each on 16 vCPUs (AMD EPYC).", "levels of the glass in our DFT code, once with HSE06 and twice with dielectric-dependent PBE0, 6 runs (105 atoms): 345 to 821 s each on 16 vCPUs (AMD EPYC, Intel Xeon).", "melt and quench of the insulator on the channel with PET-MAD, 10 runs (250 atoms): 486 to 1,178 s each on 16 vCPUs (AMD EPYC, Intel Xeon).", "r²SCAN relaxation of the stack in our DFT code, 10 runs (250 atoms): 453 to 1,025 s each on 16 vCPUs (AMD EPYC, Intel Xeon)."]}